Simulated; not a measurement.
{"formula": "SrPb2S3", "space_group": "Immm", "property": "effective masses", "method": {"name": "r²SCAN+rVV10 without spin–orbit coupling or phonons, as the bare bands' conductivity masses, averaged over each edge's carriers at 300 K", "program": "The DFT code and BoltzTraP2 26.3.1", "known_error": "Without spin–orbit coupling, masses in compounds of Tl, Pb, Bi, Po or At can be far off, and in our tests on two lead chalcogenides were about four times the measured ones or more."}, "notes": ["A carrier's mass is the harmonic mean over directions.", "The distance to the next band is the least at one k-point, among the states within 0.1 eV of the edge.", "Spin–orbit coupling on its heavy atoms can change the masses markedly.", "Coordinates of k are in the reciprocal axes of the conventional cell.", "The remaining notes are on the crystal's structure and ground state.", "Without spin–orbit coupling, the gap in r²SCAN+rVV10 of a compound of Pb, Bi or Po can be far wider than the real one, as it is in PbTe and Bi₂Te₃.", "With spin–orbit coupling a gap in r²SCAN+rVV10 is usually too narrow, so it needn't be nearer the real one than the gap without."], "structure": {"cell": {"a": 4.223, "b": 5.963, "c": 12.685}, "sites": [["Sr", "2a", 0, 0, 0], ["Pb", "4i", 0, 0, 0.3332], ["S", "2d", 0.5, 0, 0.5], ["S", "4j", 0.5, 0, 0.1661]], "relaxed_in": "r²SCAN+rVV10", "starting_structure": "a calculated one from the Alexandria database"}, "values": {"electron_mass_mₑ": 0.34, "electron_masses_by_direction_mₑ": {"along b": 0.17, "along a": 0.61, "along c": 0.73}, "electron_density_of_states_mass_mₑ": 0.86, "effective_density_of_conduction_states_at_300_K_per_cm3": 2e+19, "conduction_bottom_at": "zone-boundary point k = (0.5, 0.5, 0)", "distance_to_the_next_conduction_band_eV": 0.22, "hole_mass_mₑ": 0.31, "hole_masses_by_direction_mₑ": {"along b": 0.19, "along a": 0.4, "along c": 0.52}, "hole_density_of_states_mass_mₑ": 0.51, "effective_density_of_valence_states_at_300_K_per_cm3": 9e+18, "valence_top_at": "near k = (0, 0.57, 0)", "distance_to_the_next_valence_band_eV": 0.69}, "ground_state": {"method": "r²SCAN+rVV10", "program": "dft", "energy_above_hull_meV_per_atom": 9, "magnetic_order": "none"}, "run_times": {"this_property": ["r²SCAN+rVV10 single point with band energies, 2 runs (6 atoms, 64 k-points): 5 s (bands at 1 k-point) and 8 s (bands at 65 k-points) on 4 vCPUs.", "r²SCAN+rVV10 single point with band energies, 5 runs (6 atoms, 64 k-points): from 6 s (bands at 255 k-points) to 10 s (bands at 250 k-points) on 16 vCPUs (AMD EPYC), summing to 38 s.", "BoltzTraP2, band interpolation and Boltzmann transport (6 atoms, 4 bands, 785 irreducible k-points): 27 s on 4 vCPUs (Intel Xeon).", "Together these used 13 vCPU-minutes."]}}